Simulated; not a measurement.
{"formula": "La6ZrO12", "space_group": "R-3", "property": "Bader charges", "method": {"name": "r²SCAN, with Bader's analysis of the density", "program": "our DFT code", "known_error": "In our tests on over 100 crystals, our DFT code's and VASP's mean charges of an element differed by 0.01 e in the median, and by about 0.3 e at most, in perchlorates, where our DFT code's match a calculation with all the electrons."}, "notes": ["Sites are numbered by element in the order of the structure's list, and are given only where an element's atoms differ by 0.05 e or more.", "A Bader charge is not an oxidation state: in a salt it's usually smaller, and in an alloy it also counts how the atoms share the space.", "Our own script averages the atoms' charges, and gives any maximum of the density on a bond between two like atoms of a non-metal or metalloid to those atoms.", "Electrons between the atoms, as in an electride, count as an atom's unless the density has a maximum there.", "The remaining notes are on the crystal's structure and ground state.", "Without a U, r²SCAN can turn an insulating oxide or halide with moments into a metal.", "r²SCAN can give a metal moments that are too large, or that the real one lacks, and can choose the wrong order."], "values": {"mean_charges_e": {"La": 2.14, "Zr": 2.65, "O": -1.29}, "charges_of_unlike_sites_e": {"O1": -1.22, "O2": -1.37}, "mean_basin_volumes_Å3": {"La": 18.7, "Zr": 10.7, "O": 15.6}}, "structure": {"cell": {"a": 10.429, "c": 9.902}, "sites": [["La", "18f", 0.0572, 0.2635, 0.6571], ["Zr", "3a", 0, 0, 0], ["O", "18f", 0.0432, 0.2278, 0.4023], ["O", "18f", 0.0408, 0.1953, 0.8943]], "relaxed_in": "r²SCAN", "starting_structure": "a calculated one from the Alexandria database"}, "ground_state": {"method": "r²SCAN", "program": "our DFT code", "energy_above_hull_meV_per_atom": 92, "magnetic_order": "ferromagnetic"}, "notes_on_the_results": {"notes": ["The remaining notes are on the crystal's structure and ground state.", "The ground state's Fermi level lies about 0.2 eV below a gap of about 4.4 eV, with 2 holes between them for every 19 atoms."]}, "run_times": {"this_property": ["Our DFT code, r²SCAN single point with Bader charges (19 atoms, 324 k-points, spin-polarised): 48 s on 16 vCPUs (AMD EPYC)."]}}